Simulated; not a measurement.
{"formula": "C8H12N2NiO4S2", "space_group": "P2_1", "property": "magnetic ground state among collinear orders", "method": {"name": "r²SCAN+rVV10", "program": "dft", "known_error": "On insulators without a U in our tests, it told rightly whether a magnet has a net moment or is an antiferromagnet in 124 of 135, missed measured ordered moments by 0.4 μB on average, and gave an order to 9 of 22 that really have none. Its competing phases and elements may have used one too. Put on one zero, their energies agreed within 0.13 meV per atom in nine of ten, but about one magnetic run in fifty ended in another state."}, "notes": ["The moments are spins alone, and a site's is that within a sphere whose radius is about 0.4 of its atom's shortest bond.", "A label such as O1 counts that element's sites, in the structure's order.", "Without a U, the gap in r²SCAN+rVV10 of a compound with moments on an open d shell can be several times too narrow."], "caution": "Some of these results are doubtful; see the notes after them.", "structure": {"cell": {"a": 5.864, "b": 9.956, "c": 9.74, "beta": 88.83}, "sites": [["N", "2a", 0.0302, 0, 0.1229], ["N", "2a", 0.2623, 0.0797, 0.7302], ["H", "2a", 0.1428, 0.2228, 0.3114], ["H", "2a", 0.0778, 0.4213, 0.8925], ["H", "2a", 0.1344, 0.27, 0.6752], ["H", "2a", 0.1553, 0.0394, 0.6603], ["H", "2a", 0.1311, 0.6981, 0.6133], ["H", "2a", 0.2053, 0.5725, 0.3912], ["H", "2a", 0.237, 0.8489, 0.2062], ["H", "2a", 0.2761, 0.5942, 0.8146], ["H", "2a", 0.362, 0.2702, 0.7938], ["H", "2a", 0.3637, 0.0119, 0.1972], ["H", "2a", 0.4185, 0.5072, 0.5005], ["H", "2a", 0.4576, 0.906, 0.7061], ["Ni", "2a", 0.1434, 0.038, 0.9271], ["C", "2a", 0.0012, 0.6532, 0.6802], ["C", "2a", 0.0703, 0.7404, 0.9161], ["C", "2a", 0.0948, 0.6182, 0.8223], ["C", "2a", 0.2062, 0.9562, 0.2172], ["C", "2a", 0.2936, 0.2219, 0.7028], ["C", "2a", 0.3863, 0.5322, 0.1481], ["C", "2a", 0.3874, 0.5688, 0.4103], ["C", "2a", 0.4856, 0.014, 0.7165], ["O", "2a", 0.064, 0.2339, 0.981], ["O", "2a", 0.1861, 0.8401, 0.8787], ["O", "2a", 0.1743, 0.5209, 0.1575], ["O", "2a", 0.4951, 0.0524, 0.9594], ["S", "2a", 0.0985, 0.9958, 0.3896], ["S", "2a", 0.4989, 0.7367, 0.4412]], "relaxed_in": "r²SCAN+rVV10", "starting_structure": "a measured one from the Crystallography Open Database"}, "values": {"magnetic_order": "ferromagnetic", "kind_of_order_is_decided_in_this_method": false, "net_moment_μB_per_formula_unit": 2.0, "magnetisation_T": 0.082, "site_moments_μB": {"Ni": 1.64, "O1": 0.03, "O2": 0.04, "O3": 0.03, "O4": 0.04}, "list_of_orders": [{"order": "spins opposed in half of the Ni–Ni pairs at 5.43 Å, none at 5.86 Å and all at 9.74 Å", "energy_meV_per_magnetic_atom": -0.2}, {"order": "spins opposed in all of the Ni–Ni pairs at 5.43 Å, none at 5.86 Å and all at 9.74 Å", "energy_meV_per_magnetic_atom": -0.1}, {"order": "spins opposed in all of the Ni–Ni pairs at 5.43 Å, none at 5.86 Å and none at 9.74 Å", "energy_meV_per_magnetic_atom": -0.1}, {"order": "spins opposed in none of the Ni–Ni pairs at 5.43 Å, none at 5.86 Å and all at 9.74 Å", "energy_meV_per_magnetic_atom": 0.0}, {"order": "parallel spins", "energy_meV_per_magnetic_atom": 0}]}, "ground_state": {"method": "r²SCAN+rVV10", "program": "dft", "energy_above_hull_meV_per_atom": 196}, "notes_on_the_results": {"notes": ["By their coarse meshes of k-points, the list's energies can be several meV off.", "The lowest orders that were compared lie within 1 meV per magnetic atom of each other, so in this method the crystal would order only below about 10 K, if at all, unless other pairs of spins couple more strongly.", "Its volume ends 6% smaller than in the measured structure from which it began. The calculation leaves out thermal and zero-point expansion.", "The magnetic order is undecided, since the lowest states are too close to rank with confidence. One of them has opposed spins and no net moment, and the values are for another.", "No state is clearly lower than this one, of those found from 13 collinear starts. The list's distances and energies, per Ni, are from rougher runs with fewer k-points, on the structure relaxed from parallel spins. With the two compared states relaxed and with the full k-points, the lowest of them lies 0.1 meV per Ni below this state, which is too little to count. The gap depends on the order: in r²SCAN+rVV10 and on the same k-points, another state, with opposed spins and no net moment, has a gap that is 0.07 eV wider. In the rougher runs, an opposed order at +0.3 meV per Ni has a gap in r²SCAN+rVV10 that is 0.12 eV wider than parallel spins'. The list leaves out further states, from 0.0 up."]}}